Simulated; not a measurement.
{"formula": "Ba2Al2O5", "space_group": "Imma", "property": "electric field gradients and quadrupole couplings", "method": {"name": "r²SCAN", "program": "dft", "known_error": "In our tests on 74 crystals, 83 quadrupole couplings of various elements lay typically 10% from the measured ones, and within 25% four times in five, though small ones can be far off."}, "notes": ["The gradients are for atoms at rest. Vzz is the tensor's principal value of largest size. A coupling is the size of eQVzz/h, for the isotope's tabulated quadrupole moment Q (Stone, IAEA, INDC(NDS)-0833, 2021). A site's number counts its element's sites in the structure's order.", "The remaining notes are on the crystal's structure and ground state.", "The gap in r²SCAN is typically 20 to 30% too narrow, by our tests."], "caution": "Some of these results are doubtful; see the notes after them.", "values": {"sites": {"Ba": {"Vzz_1e21_V_per_m2": 13.9, "asymmetry": 0.18, "isotope": "137Ba", "quadrupole_coupling_size_MHz": 79.2, "highest_NQR_line_MHz": 39.8}, "Al1": {"Vzz_1e21_V_per_m2": 1.21, "asymmetry": 0.21, "Vzz_axis": "along b (towards a neighbouring O)", "isotope": "27Al", "quadrupole_coupling_size_MHz": 4.28, "highest_NQR_line_MHz": 1.27}, "Al2": {"Vzz_1e21_V_per_m2": -2.69, "asymmetry": 0.81, "Vzz_axis": "along b", "isotope": "27Al", "quadrupole_coupling_size_MHz": 9.54, "highest_NQR_line_MHz": 2.61}, "O1": {"Vzz_1e21_V_per_m2": -4.0, "asymmetry": 0.78, "isotope": "17O", "quadrupole_coupling_size_MHz": 2.48, "highest_NQR_line_MHz": 0.679}, "O2": {"Vzz_1e21_V_per_m2": 7.56, "asymmetry": 0.09, "isotope": "17O", "quadrupole_coupling_size_MHz": 4.68, "highest_NQR_line_MHz": 1.4}, "O3": {"Vzz_1e21_V_per_m2": 6.84, "asymmetry": 0.1, "isotope": "17O", "quadrupole_coupling_size_MHz": 4.24, "highest_NQR_line_MHz": 1.27}}}, "structure": {"cell": {"a": 5.687, "b": 14.811, "c": 5.812}, "sites": [["Ba", "8h", 0, 0.1184, 0.5072], ["Al", "4a", 0, 0, 0], ["Al", "4e", 0, 0.25, 0.0748], ["O", "4c", 0.25, 0.25, 0.25], ["O", "8g", 0.25, 0.0063, 0.25], ["O", "8h", 0, 0.1399, 0.9576]], "relaxed_in": "r²SCAN", "starting_structure": "a guess, made by putting other elements into a known structure and scaling its cell"}, "ground_state": {"method": "r²SCAN", "program": "dft", "energy_above_hull_meV_per_atom": 141, "magnetic_order": "none"}, "notes_on_the_results": {"notes": ["By Löwdin's projections, Al1's p orbital along the axis of Vzz holds 0.41 electrons, and the two across it 0.44 each on average; Al2's p orbital along the axis of Vzz holds 0.46 electrons, and the two across it 0.42 each on average. These counts move charge from anions to cations, so they compare only between sites with like neighbours, and to about 0.03 electron. In our tests an imbalance of under 0.2 electron followed the gradient poorly.", "Where the asymmetry is near 1, Vzz's sign and axis say little.", "The remaining notes are on the crystal's structure and ground state.", "The crystal's relaxation began in space group Ima2 with 18 atoms in the primitive cell, and ended within 0.03 Å of the higher symmetry of space group Imma."]}, "run_times": {"this_property": ["r²SCAN single point with electric field gradients (18 atoms, 147 k-points): 11 s on 4 vCPUs (AMD EPYC).", "r²SCAN single point (18 atoms, 147 k-points): 19 s on 4 vCPUs (AMD EPYC).", "Together these used 2.0 vCPU-minutes."]}}